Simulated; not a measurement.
{"formula": "K2TlCuCl5", "space_group": "P4/mmm", "property": "magnetic ground state among collinear orders", "method": {"name": "r²SCAN+U+rVV10 (U = 3 eV on Cu)", "program": "dft", "known_error": "It can choose the wrong order, or give one to a crystal that really has none, and on three antiferromagnets of divalent Cu in our tests, r²SCAN with a U made the strongest coupling 1.3 to 1.9 times the measured one. Its competing phases and elements may have used any of our builds. Put on one zero, their energies agreed within 0.13 meV per atom in nine of ten, but about one magnetic run in fifty ended in another state."}, "notes": ["The values leave out spin–orbit coupling."], "caution": "Some of these results are doubtful; see the notes after them.", "values": {"magnetic_order": "none", "kind_of_order_is_decided_in_this_method": true, "net_moment_μB_per_formula_unit": 0.0, "list_of_orders": [{"order": "spins opposed in all of the Cu–Cu pairs at 4.61 Å and all at 11.11 Å (0.2 μB on Cu)", "energy_meV_per_magnetic_atom": -11.7}, {"order": "spins opposed in half of the Cu–Cu pairs at 4.61 Å and none at 11.11 Å (0.2 μB on Cu)", "energy_meV_per_magnetic_atom": -4.8}, {"order": "spins opposed in half of the Cu–Cu pairs at 4.61 Å and all at 11.11 Å (0.2 μB on Cu)", "energy_meV_per_magnetic_atom": -4.4}, {"order": "spins opposed in all of the Cu–Cu pairs at 4.61 Å and none at 11.11 Å (0.2 μB on Cu)", "energy_meV_per_magnetic_atom": -2.7}, {"order": "no moments", "energy_meV_per_magnetic_atom": 0}]}, "structure": {"cell": {"a": 4.612, "c": 11.089}, "sites": [["K", "2g", 0, 0, 0.2918], ["Tl", "1c", 0.5, 0.5, 0], ["Cu", "1d", 0.5, 0.5, 0.5], ["Cl", "1a", 0, 0, 0], ["Cl", "2e", 0, 0.5, 0.5], ["Cl", "2h", 0.5, 0.5, 0.2631]], "relaxed_in": "r²SCAN+U+rVV10 (U = 3 eV on Cu)", "starting_structure": "a calculated one from the Alexandria database"}, "ground_state": {"method": "r²SCAN+U+rVV10", "program": "dft", "energy_above_hull_meV_per_atom": 38}, "notes_on_the_results": {"notes": ["By their coarse meshes of k-points, the list's energies can be several meV off.", "This is the lowest state found from seven collinear starts. The list's distances and energies, per Cu, are from rougher runs with fewer k-points, on the structure relaxed from parallel spins. With the two compared states relaxed and with the full k-points, the lowest of them no longer lies lower.", "The crystal comes out as a metal with its U, which suits insulators: a U favours moments, and an order of charges or orbitals that would open a gap can be missed."]}}